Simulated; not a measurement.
{"fragment": "OSiO", "formula": "SiO2", "face": "Mo(110)", "about": "Part of a survey of atoms and small clusters of C, B, Si and P, some with N or O, which a precursor or co-reactant might leave in the thermal atomic layer deposition of Mo on itself. The slab was cut from the crystal at rev-vdW-DF2's lattice (a = 3.149 Å), and is 6.7 Å thick, with its lowest 50% of atoms held. In rev-vdW-DF2's tests of this slab with Cl, CO and an adatom, a finer k-mesh than the energies' moved an energy of adsorption by up to 0.03 eV (1.5%), a wider cell (where the site was the same) by 0.02 eV (0.8%), and more held layers by 0.02 eV (0.9%), where the percentages are of those energies' mean size. ", "method": "Plane-wave PAW DFT. rev-vdW-DF2 made the structures and vibrations, from starts that learned potentials proposed, and r²SCAN+rVV10, optB88-vdW and RPBE are single points on those structures. optB88-vdW is close kin to rev-vdW-DF2, so their agreement shows little, and RPBE has no dispersion, so it binds large fragments too weakly. A star marks what is adsorbed. Each fragment is alone in its cell on a clean face, where a film that grows is crowded and rough. Energies are electronic, with no zero-point energy unless they say so. The slab is Mo64, with its lowest 32 atoms held, in a cell of 1.12 nm² by 22.5 Å, with a dipole correction. Its k-mesh is 2×2 shifted for structures and 3×3 for energies, which are extrapolated from a Gaussian smearing of 0.2 eV. Each energy had a search for lower electronic states. rev-vdW-DF2's also tested for a magnet, and the other methods have spin only where it found one. Free molecules and solids were relaxed in rev-vdW-DF2 too, in cells and meshes of their own, and each method has one cutoff for them and the slab. Atoms count as bonded within 1.22 times the sum of their covalent radii plus 0.1 Å, and hollows of different stacking aren't told apart. Wavenumbers are with the slab held still, so by the reduced mass the stretch of a bond to one of its atoms is too low, by up to about half where that atom is much the lighter.", "search": "The learned potential PET-MAD relaxed 112 starts, which were made by docking it at random sites. It then tried 64 changes to the lowest. Another learned potential relaxed 144 more starts. DFT relaxed 5 of the proposed structures.", "known_errors": ["Against 9 binding energies of H, O and small molecules on Ru, Rh and Ir, derived from measurements, the mean absolute error was 0.33 eV (29% of the mean size) in rev-vdW-DF2, 0.49 (43%) in r²SCAN+rVV10, 0.33 (29%) in optB88-vdW and 0.29 (25%) in RPBE. In rev-vdW-DF2, all of them were too strong. RPBE's error is mostly that of NH₃ and two alkanes, which it binds too weakly or not at all. In rev-vdW-DF2, 7 differences between them of over 0.2 eV (0.61 on average) were 25% off, and 100% had the right sign. So rev-vdW-DF2 missed our pass mark (0.2 eV and 25%, with differences under 50% off and 85% right in sign). Trends between faces are barely tested. No measured case had a halogen, a precursor or a large ligand, or was on Mo or a compound.", "No measured case had B, Si, P, a bare cluster or a C–C scission, and the error in an energy of formation grows with each atom.", "A random 75 early fragments were searched again, about three times as hard and from another seed. In rev-vdW-DF2 that found a state over 0.1 eV lower (3% of a mean formation energy) in 6 of them, by at most 0.8 eV. The larger ones among them had had about 50 to 65 starts on PET-MAD, where later ones have 112."], "formation_energy_eV": {"reaction": "2 H2O(g) + SiH4(g) → OSiO* + 4 H2(g)", "rev-vdW-DF2": -3.3, "r²SCAN+rVV10": -3.31, "optB88-vdW": -3.43, "RPBE": -2.03, "range": "1.40 eV, 46% of their mean size (0.13 eV without RPBE)", "signs": "agree"}, "in_rev-vdW-DF2": {"bonded": "O to 3 Mo (×2); Si to 3 Mo", "bonds_to_the_slab_Å": {"O1–Mo(s)": [2.12, 2.22, 2.25], "Si2–Mo(s)": [2.77, 2.91, 2.95], "O3–Mo(s)": [2.13, 2.2, 2.22]}, "own_bonds_Å": {"O1–Si2": 1.78, "Si2–O3": 1.79}, "bader_charge_e": -1.51, "bader_charges_e": {"O1": -1.37, "Si2": 1.23, "O3": -1.37}, "work_function_eV": {"clean": 4.84, "with_it": 4.81}, "d_band_centre_of_the_bonded_atoms_when_clean_eV": -0.21, "largest_move_of_a_slab_atom_Å": 0.16, "wavenumbers_cm-1": "148 169 235 267 320 347 401 497 561", "poses_and_their_eV_above_it_on_the_structures_mesh": [["O to 3 Mo (×2); Si to 3 Mo", 0.0], ["O to 2 Mo (×2); Si to 4 Mo", 0.14], ["O to 2 Mo; Si to 3 Mo; O to 3 Mo", 0.16]], "structure_Å": "O1 0.00 0.00 1.46; Si2 1.33 0.78 2.35; O3 2.62 -0.05 1.43; Mo(s) -1.54 -0.87 0.07; Mo(s) 1.19 -1.03 0.03; Mo(s) 0.10 1.72 0.05; Mo(s) 2.90 1.64 0.05; Mo(s) 3.93 -0.99 0.05"}, "run_times": ["a search for a fragment's poses with the learned potential PET-MAD (67 atoms): 205 s on 16 vCPUs (AMD EPYC).", "relaxations with a learned potential, and not DFT (67 atoms): 14 s on one shared H100.", "rev-vdW-DF2 relaxation of a slab, 6 runs (64 to 67 atoms): 29 to 179 s each on 16 vCPUs (AMD EPYC, Intel Xeon).", "rev-vdW-DF2 single point on a slab, with a search for lower electronic states, 3 runs (64 to 67 atoms): 19 to 242 s each on 16 vCPUs (AMD EPYC).", "r²SCAN+rVV10 single point on a slab, with a search for lower electronic states, 2 runs (64 to 67 atoms): 123 to 387 s each on 16 vCPUs (AMD EPYC, Intel Xeon).", "optB88-vdW single point on a slab, with a search for lower electronic states, 2 runs (64 to 67 atoms): 33 to 37 s each on 16 vCPUs (AMD EPYC).", "RPBE single point on a slab, with a search for lower electronic states, 2 runs (64 to 67 atoms): 32 to 167 s each on 16 vCPUs (AMD EPYC, Intel Xeon).", "rev-vdW-DF2 force constants of an adsorbate by finite differences in the DFT code (67 atoms): 281 s on 16 vCPUs (Intel Xeon)."]}